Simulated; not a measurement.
{"formula": "CaBiO3", "space_group": "R3", "property": "spontaneous polarisation and its reversal", "method": {"name": "r²SCAN, with a search for a non-polar structure from which the Berry phase could be followed, at 0 K", "program": "The DFT code, with our own scripts for that search", "known_error": "In our tests on eight crystals a second program repeated the reference's energy within about 4 meV per atom, but those references all had sound paths to their crystals, and lay less than 200 meV per atom above them."}, "notes": ["The reference was relaxed with its symmetry held, and is given with its own axes, origin and order of sites.", "The search went on to far references, which take a large shear, or a shift of over 1.2 Å for some atom or 0.56 Å as a root mean square.", "Of six far references that were found, DFT was given only the two that a learned potential, PET-OMat, chose after relaxing each itself. No value here is the potential's.", "The values leave out spin–orbit coupling.", "The remaining notes are on the crystal's structure and ground state.", "The gap in r²SCAN is typically 20 to 30% too narrow, by our tests."], "caution": "Some of these results are doubtful; see the notes after them.", "values": {"spontaneous_polarisation_μC_per_cm2": null, "switching_barrier_upper_bound_meV_per_atom": null, "polar_well_depth_upper_bound_meV_per_atom": null, "ideal_switching_field_upper_bound_MV_per_cm": null, "reference_energy_above_the_crystal_meV_per_atom": 61.6, "reference_structure": {"space_group": "R-3", "cell": {"a": 5.895, "c": 15.025}, "sites": [["Ca", "6c", 0, 0, 0.1372], ["Bi", "6c", 0, 0, 0.3548], ["O", "18f", 0.0119, 0.2925, 0.2553]]}}, "structure": {"cell": {"a": 5.853, "c": 15.031}, "sites": [["Ca", "3a", 0, 0, 0], ["Ca", "3a", 0, 0, 0.2766], ["Bi", "3a", 0, 0, 0.4905], ["Bi", "3a", 0, 0, 0.78], ["O", "9b", 0.0572, 0.7138, 0.5566], ["O", "9b", 0.0695, 0.3779, 0.0656]], "relaxed_in": "r²SCAN", "starting_structure": "a calculated one from the Open Quantum Materials Database"}, "ground_state": {"method": "r²SCAN", "program": "dft", "energy_above_hull_meV_per_atom": 12, "magnetic_order": "none"}, "notes_on_the_results": {"notes": ["No polarisation or barrier is given. The reference is a non-polar structure halfway to the reversed crystal, but it has no gap, or one under 0.15 eV, in r²SCAN (whose gaps are usually too narrow). Each atom is taken straight to a nearby place of its kind in the reversed copy, so routes on which a group turns far, and most on which layers slide, aren't tried.", "With no path to it, a reference this high says little of how firmly the crystal is polar, and no depth is given for the polar well.", "A far one, in space group R32, lies 64.2 meV per atom above the crystal. It gives no polarisation, since it has no gap, or one under 0.15 eV, in r²SCAN (whose gaps are usually too narrow).", "A far one, in space group R32, lies 220 meV per atom above the crystal. It gives no polarisation, since it has no gap, or one under 0.15 eV, in r²SCAN (whose gaps are usually too narrow).", "The remaining notes are on the crystal's structure and ground state.", "Another structure of this formula, one from OQMD in space group R3 too but with its atoms arranged differently, lies 12 meV per atom below the crystal."]}, "run_times": {"this_property": ["r²SCAN relaxation, 5 runs (10 atoms): from 9 s (5×5×5 k-mesh, 2 steps) to 19 s (4×4×4 k-mesh, 9 steps) on 4 vCPUs (AMD EPYC), summing to 70 s.", "r²SCAN relaxation (10 atoms, 320 k-points, 5 steps): 8 s on 16 vCPUs (AMD EPYC).", "r²SCAN single point, 4 runs (10 atoms): from 13 s (320 k-points) to 22 s (675 k-points) on 4 vCPUs (AMD EPYC), summing to 72 s.", "r²SCAN single point (10 atoms, 9×9×9 k-mesh): 13 s on 16 vCPUs (AMD EPYC).", "r²SCAN single point with band energies, 4 runs (10 atoms): from 6 s (7×7×7 k-mesh, bands at 247 k-points) to 30 s (162 k-points, bands at 530 k-points) on 16 vCPUs (AMD EPYC), summing to 69 s.", "r²SCAN single point with band energies, 6 runs (10 atoms): from 12 s (162 k-points, bands at 28 k-points) to 27 s (162 k-points, bands at 103 k-points) on 4 vCPUs (AMD EPYC), summing to 1.8 min.", "The learned potential PET-OMat, screening of polarisation-switching paths (10 atoms, 6 paths): 21 s on 4 vCPUs (Intel Xeon).", "Together these used 42 vCPU-minutes."]}}